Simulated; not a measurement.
{"formula": "CaPd2In2", "space_group": "P4/nmm", "property": "relaxed structure and formation energy", "method": {"name": "r²SCAN", "program": "dft", "known_error": "On alloys and other crystals with few anions or none in our tests, it missed measured formation enthalpies by 0.05 eV per atom and volumes by 1.5% on average. Its competing phases and elements may have used any of our builds. Put on one zero, their energies agreed within 0.13 meV per atom in nine of ten, but about one magnetic run in fifty ended in another state."}, "notes": ["A learned potential took the relaxation's first steps, and DFT finished it. No distortion of lower symmetry was looked for, except any that an order of spins or orbitals brings, so the crystal may be unstable against one.", "The hull is built from a list of measured and predicted phases of these elements, in the same method. Most of those were relaxed by a learned potential and then loosely by DFT, which in a few left the potential's cell as it was.", "In our tests the cohesive energies of 22 transition metals missed by 0.4 eV per atom on average, and a compound carries its elements' errors in proportion.", "The states at the Fermi level are averaged over about 0.1 eV.", "A label such as Pd1 counts that element's sites, in the structure's order.", "The formation energy is relative to fcc Ca, fcc Pd (ferromagnetic in r²SCAN, unlike the real metal; the moments lower that metal by about 10 meV per Pd atom) and tetragonal In."], "caution": "Some of these results are doubtful; see the notes after them.", "values": {"formation_energy_eV_per_atom": -0.645, "energy_above_hull_meV_per_atom": 71, "cohesive_energy_eV_per_atom": 3.66, "band_gap_eV": 0.0, "states_at_fermi_level_per_eV_per_atom": 0.45, "unenhanced_sommerfeld_coefficient_mJ_per_K2_per_mol_of_atoms": 1.07, "density_g_per_cm3": 7.1, "volume_Å3_per_atom": 22.56, "magnetic_order": "none", "dimensions_of_bonding": 3, "is_polar": false, "nearest_neighbours_Å": {"Pd–In": 2.59, "Ca–Pd": 3.36}, "neighbours": {"Ca": "8 Pd (4 at 3.36 and 4 at 3.61 Å) and 9 In (4 at 3.51, 4 at 3.60 and 1 at 3.64 Å)", "Pd1": "4 In at 2.65 Å, 4 Pd at 3.32 Å and 4 Ca at 3.36 Å", "Pd2": "5 In (1 at 2.59 and 4 at 2.68 Å) and 4 Ca at 3.61 Å", "In1": "4 Pd at 2.68 Å, 4 In at 3.32 Å and 4 Ca at 3.60 Å", "In2": "5 Pd (1 at 2.59 and 4 at 2.65 Å) and 5 Ca (4 at 3.51 and 1 at 3.64 Å)"}, "lowest_mixture_of_other_formulas": [{"formula": "CaPd3In2", "space_group": "P6mm", "share_of_atoms": 0.6, "formation_energy_eV_per_atom": -0.715, "structure_is_from": "our own calculations"}, {"formula": "CaPdIn2", "space_group": "Cmcm", "share_of_atoms": 0.4, "formation_energy_eV_per_atom": -0.715, "structure_is_from": "the Materials Project"}], "energy_above_that_mixture_meV_per_atom": 71}, "structure": {"origin_choice": 2, "cell": {"a": 4.69, "c": 10.254}, "sites": [["Ca", "2c", 0.25, 0.25, 0.2341], ["Pd", "2a", 0.75, 0.25, 0], ["Pd", "2c", 0.25, 0.25, 0.6267], ["In", "2b", 0.75, 0.25, 0.5], ["In", "2c", 0.25, 0.25, 0.8789]], "relaxed_in": "r²SCAN", "before_relaxation": {"source": "a calculated one from the Alexandria database", "space_group": "P4/nmm", "origin_choice": 2, "cell": {"a": 4.59, "c": 10.945}, "sites": [["Ca", "2c", 0.25, 0.25, 0.2354], ["Pd", "2a", 0.75, 0.25, 0], ["Pd", "2c", 0.25, 0.25, 0.6354], ["In", "2b", 0.75, 0.25, 0.5], ["In", "2c", 0.25, 0.25, 0.8745]]}}, "notes_on_the_results": {"notes": ["Another structure of this formula, one from Alexandria in space group P2_1/m, lies 25 meV per atom below the crystal. That structure has a formation energy of −0.670 eV per atom and 21.7 Å³ per atom, and is listed with 10 atoms in its primitive cell. On its own mesh of k-points, that structure's gap is zero in r²SCAN.", "No lower state came from starting with parallel spins."]}, "run_times": {"relaxation_and_ground_state": ["The learned potential PET-MAD, first guess at the structure, which DFT may not use (10 atoms): 12 s on 4 vCPUs (Intel Xeon).", "r²SCAN single point, 5 runs (10 atoms): from 14 s (144 k-points, light settings) to 27 s (384 k-points) on 4 vCPUs (Intel Xeon), summing to 1.8 min.", "r²SCAN relaxation (10 atoms, 192 k-points, 7 steps): 19 s on 16 vCPUs (Intel Xeon).", "r²SCAN single point with band energies (10 atoms, 196 k-points, bands at 121 k-points): 13 s on 16 vCPUs (Intel Xeon).", "Together these used 16 vCPU-minutes."]}}